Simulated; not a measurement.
{"formula": "LaSnF5", "space_group": "C2/c", "property": "band gap under pressure", "method": {"name": "r²SCAN, from cells of slightly less and more volume with the shape and atoms relaxed, at 0 K", "program": "dft", "known_error": "In our tests of r²SCAN on nine mostly stiff crystals without moments, the gap's dE/d ln V was on average 1.0 eV from the measured one and its dE/dP 7 meV per GPa, though a soft crystal's error per GPa can be many times that."}, "notes": ["The slopes leave out spin–orbit coupling, which can change them.", "The remaining notes are on the crystal's structure and ground state.", "The gap of a halide in r²SCAN is typically 25 to 35% too narrow, by our tests."], "caution": "Some of these results are doubtful; see the notes after them.", "structure": {"cell": {"a": 9.171, "b": 7.633, "c": 9.032, "beta": 109.49}, "sites": [["La", "4a", 0, 0, 0], ["Sn", "4e", 0, 0.4842, 0.25], ["F", "4e", 0, 0.9281, 0.25], ["F", "8f", 0.0502, 0.2868, 0.1126], ["F", "8f", 0.2407, 0.4288, 0.4067]], "relaxed_in": "r²SCAN", "starting_structure": "a calculated one from the Alexandria database"}, "values": {"gap_slope_with_pressure_meV_per_GPa": 70.5, "gap_slope_with_log_volume_eV": -0.74, "least_direct_gap_slope_with_log_volume_eV": -1.0, "hydrostatic_bulk_modulus_GPa": 10.4}, "ground_state": {"method": "r²SCAN", "program": "dft", "energy_above_hull_meV_per_atom": 151, "band_gap_eV": 4.41, "band_gap_with_spin_orbit_eV": 4.39, "magnetic_order": "none"}, "notes_on_the_results": {"notes": ["With 2% less and more volume (steps of 0.02 in ln V), and the shape and atoms relaxed, the pressure changes by +0.19 and −0.23 GPa, which is a bulk modulus of 10.4 GPa. Each 1% of volume changes a by 1.03%, b by 0.28% and c by 0.12%, and the angles too.", "The r²SCAN gap changes by +15 meV when squeezed and by −15 meV when stretched, so dE/d ln V is −0.74 eV and dE/dP is 70.5 meV per GPa.", "The least direct gap changes by +20 meV when squeezed and by −20 meV when stretched, so its dE/d ln V is −1.00 eV and its dE/dP is 96.2 meV per GPa.", "Its elastic constants didn't settle whether the structure is mechanically stable, and these results are for it with its symmetry kept.", "A slope of under 1 eV in the volume is within the method's error, so even its sign is unsure."]}, "run_times": {"this_property": ["r²SCAN relaxation in a fixed cell, 9 runs (14 atoms, 128 k-points): from 10 s (1 step) to 21 s (5 steps) on 16 vCPUs (AMD EPYC), summing to 2.5 min.", "r²SCAN single point with band energies, 3 runs (14 atoms, 36 k-points, bands at 41 k-points): 15 to 16 s each on 4 vCPUs (AMD EPYC), summing to 46 s.", "Together these used 44 vCPU-minutes."]}}